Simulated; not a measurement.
{"formula": "NbVCo", "space_group": "Amm2", "property": "magnetic moments under pressure", "method": {"name": "r²SCAN, from cells of slightly less and more volume with the shape and atoms relaxed, at 0 K", "program": "dft", "known_error": "In our tests of r²SCAN on three strongly magnetic metals, the net moment's fall with pressure was within 12% of the measured one in two of them, but three times too small in YFe₂, and in 29 crystals whose d ln m/d ln V was 1 or more, another meta-GGA found no magnetic order in half, and typically differed by a factor of two in the rest."}, "notes": ["The remaining notes are on the crystal's structure and ground state.", "r²SCAN puts the magnetic metals Cr, Fe and Co too low in energy beside many of their compounds, so one that has been made can seem unstable, most of all where that element is among its competing phases.", "r²SCAN can give a metal moments that are too large, or that the real one lacks, and can choose the wrong order."], "structure": {"cell": {"a": 8.03, "b": 4.95, "c": 8.408}, "sites": [["Nb", "4c", 0.1951, 0, 0], ["Nb", "4c", 0.315, 0, 0.3351], ["V", "2a", 0, 0, 0.494], ["V", "2b", 0.5, 0, 0.8261], ["V", "4d", 0, 0.246, 0.2484], ["Co", "4c", 0.2543, 0, 0.6636], ["Co", "4e", 0.5, 0.2442, 0.0763]], "relaxed_in": "r²SCAN", "starting_structure": "a calculated one from the Materials Project"}, "values": {"log_moment_slope_with_log_volume": 2.74, "hydrostatic_bulk_modulus_GPa": 194}, "ground_state": {"method": "r²SCAN", "program": "dft", "energy_above_hull_meV_per_atom": 21, "magnetic_order": "antiferromagnetic"}, "notes_on_the_results": {"notes": ["With 2% less and more volume (steps of 0.02 in ln V), and the shape and atoms relaxed, in the same magnetic order, the pressure changes by +4.05 and −3.73 GPa, which is a bulk modulus of 194 GPa. Each 1% of volume changes a by 0.27%, b by 0.37% and c by 0.36%.", "The integral of the spin density's size, which is 0.68 μB per atom, changes by −5.61% when squeezed and by +5.36% when stretched, so d ln m/d ln V is 2.74."]}, "run_times": {"this_property": ["r²SCAN relaxation in a fixed cell, 6 runs (24 atoms, 300 k-points, spin-polarised): from 2.7 min (2 steps) to 5.8 min (4 steps) on 16 vCPUs (Intel Xeon), summing to 29 min."]}}